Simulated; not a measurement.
{"formula": "K3MgIn3Cl8", "space_group": "R-3m", "property": "orbital make-up of the electronic states", "method": {"name": "r²SCAN+rVV10, with Löwdin's projections of the states", "program": "our DFT code", "known_error": "In our tests on 61 crystals, our DFT code and VASP agreed within 0.05 eV on a centre and 1 point on a share nine times in ten, but another choice of orbitals often changes a share by 10 to 60% of itself, and typically moves a centre by 0.1 eV, or by 0.3 for an early metal's d and 0.7 for a metal's p."}, "notes": ["Our DFT code projects the states on free atoms' orbitals, made orthogonal by Löwdin's method, and our own script averages over energy, so counts and shares are approximate.", "A shell's centre is the mean energy of the middle 80% of its filled states, over all its element's atoms, and its marks are the means around their 10% and 90% points. Its count includes its share of the bonds, so a formally empty shell has one too.", "Energies are from the valence-band top, and states are counted down to −17 eV. A shell may have gaps between its marks, so its centre is a mean and needn't be a level. Weight in a distant band can pull a mark far out, and the centre too.", "The shares of the highest filled and the lowest empty state are means over any states that are degenerate with them. Those within 0.3 eV can differ, since a flatter band nearby can outweigh that state.", "The rest of the states lies in shells that aren't named, such as most elements' outer s, or in no orbital, as between the atoms. Most metals' empty p shells aren't projected on, so their neighbours' counts and shares take in part of that weight.", "These states are calculated without spin–orbit coupling, which would split In 5p.", "The remaining notes are on the crystal's structure and ground state.", "The gap of a halide in r²SCAN+rVV10 is typically 25 to 35% too narrow, by our tests."], "structure": {"cell": {"a": 8.681, "c": 21.872}, "sites": [["K", "9d", 0.5, 0, 0.5], ["Mg", "3b", 0, 0, 0.5], ["In", "9e", 0.5, 0, 0], ["Cl", "6c", 0, 0, 0.2464], ["Cl", "18h", 0.1383, 0.8617, 0.5671]], "relaxed_in": "r²SCAN+rVV10", "starting_structure": "a calculated one from the Alexandria database"}, "values": {"filled_shells": {"K 3p": {"electrons_per_atom": 6.0, "centre_eV": -12.52, "lower_mark_eV": -12.6, "upper_mark_eV": -12.4}, "In 5s": {"electrons_per_atom": 1.9, "centre_eV": -1.96, "lower_mark_eV": -4.2, "upper_mark_eV": -0.1}, "In 5p": {"electrons_per_atom": 0.7, "centre_eV": null, "lower_mark_eV": null, "upper_mark_eV": -2.2}, "Cl 3p": {"electrons_per_atom": 5.7, "centre_eV": -2.45, "lower_mark_eV": -3.7, "upper_mark_eV": -1.4}}, "shares_within_0.3_eV_of_the_valence_band_top_percent": {"In 5s": 51, "Cl 3p": 47, "the rest": 2}, "shares_within_0.3_eV_of_the_conduction_band_bottom_percent": {"In 5p": 78, "Cl 3p": 9, "In 5s": 1, "the rest": 12}, "shares_of_the_highest_filled_state_percent": {"In 5s": 52, "Cl 3p": 47, "the rest": 1}, "shares_of_the_lowest_empty_state_percent": {"In 5p": 79, "Cl 3p": 6, "In 5s": 1, "the rest": 13}}, "ground_state": {"method": "r²SCAN+rVV10", "program": "our DFT code", "energy_above_hull_meV_per_atom": 86, "magnetic_order": "none"}, "notes_on_the_results": {"notes": ["Part of In 5p lies far down, among the s bands, which pull its lower mark down to −14.7 eV, and can pull its centre too, which comes out at −4.80 eV, so neither is given as a value.", "The highest energy at which K 3p holds most of the states is −12.38 eV, and the next band begins 7.90 eV above that."]}, "run_times": {"this_property": ["Our DFT code, r²SCAN+rVV10 single point with density of states (15 atoms, 4×4×4 k-mesh, 8×8×8 k-mesh for the density of states): 31 s on 16 vCPUs (Intel Xeon)."]}}